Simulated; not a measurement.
{"formula": "C3H5CuIN3S", "space_group": "P2_1/c", "property": "Bader charges", "method": {"name": "r²SCAN+rVV10, with Bader's analysis of the density", "program": "our DFT code", "known_error": "In our tests on over 100 crystals, our DFT code's and VASP's mean charges of an element differed by 0.01 e in the median, and by about 0.3 e at most, in perchlorates, where our DFT code's match a calculation with all the electrons."}, "notes": ["Sites are numbered by element in the order of the structure's list, and are given only where an element's atoms differ by 0.05 e or more.", "A Bader charge is not an oxidation state: in a salt it's usually smaller, and in an alloy it also counts how the atoms share the space.", "Our own script averages the atoms' charges, and gives any maximum of the density on a bond between two like atoms of a non-metal or metalloid to those atoms.", "The values leave out spin–orbit coupling.", "The remaining notes are on the crystal's structure and ground state.", "r²SCAN binds monovalent Cu in halides too weakly against divalent Cu and the metal, by 0.3 to 0.5 eV for each Cu atom in our tests against measurement. So it makes the real CuCl, CuBr and CuI unstable, and halides with less Cu too stable.", "r²SCAN+rVV10 puts Cu's and Ag's filled d levels too high, so such a compound's gap is typically 0.6 to 1.1 eV too narrow, and can close."], "values": {"mean_charges_e": {"Cu": 0.44, "C": 0.73, "N": -0.98, "H": 0.18, "S": -0.07, "I": -0.51}, "charges_of_unlike_sites_e": {"C1": 0.31, "C2": 0.76, "C3": 1.11, "N1": -0.87, "N2": -0.75, "N3": -1.33, "H1": 0.52, "H2": 0.08, "H3": 0.09, "H4": 0.07, "H5": 0.16}, "mean_basin_volumes_Å3": {"Cu": 14.4, "C": 8.7, "N": 13.4, "H": 5.7, "S": 25.2, "I": 45.4}}, "structure": {"cell": {"a": 5.662, "b": 13.086, "c": 10.913, "beta": 114.9}, "sites": [["Cu", "4e", 0.2288, 0.0009, 0.4871], ["C", "4e", 0.2505, 0.7212, 0.2349], ["C", "4e", 0.3739, 0.1155, 0.254], ["C", "4e", 0.4099, 0.133, 0.0628], ["N", "4e", 0.1868, 0.0647, 0.1528], ["N", "4e", 0.2075, 0.0744, 0.0335], ["N", "4e", 0.4826, 0.6603, 0.3047], ["H", "4e", 0.0497, 0.0168, 0.1581], ["H", "4e", 0.1689, 0.7403, 0.3061], ["H", "4e", 0.1101, 0.6774, 0.1506], ["H", "4e", 0.3005, 0.7083, 0.6978], ["H", "4e", 0.4832, 0.1583, 0.9914], ["S", "4e", 0.4367, 0.1242, 0.4203], ["I", "4e", 0.179, 0.0893, 0.6921]], "relaxed_in": "r²SCAN+rVV10", "starting_structure": "a measured one from the Crystallography Open Database"}, "ground_state": {"method": "r²SCAN+rVV10", "program": "our DFT code", "energy_above_hull_meV_per_atom": 214, "magnetic_order": "none"}, "run_times": {"this_property": ["Our DFT code, r²SCAN+rVV10 single point with Bader charges (56 atoms, 60 k-points): 46 s on 16 vCPUs (AMD EPYC)."]}}